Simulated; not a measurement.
{"formula": "Rb2Cu2ZrTe4", "space_group": "C222", "property": "spin–orbit splittings at the band edges", "method": {"name": "r²SCAN with spin–orbit coupling", "program": "dft", "known_error": "In our tests on 11 semiconductors with no atom heavier than tellurium, r²SCAN's split-off energies were typically 5% under the measured ones (in Carrier and Wei, arXiv:cond-mat/0403409), while its gaps are usually too narrow, and its spin splittings have had only one test against measurement (Sakano et al., arXiv:1205.3005)."}, "notes": ["The bands, and so the gap, were made self-consistent with spin–orbit coupling, with no atom moved.", "Coordinates of k are in the reciprocal axes of the conventional cell.", "The remaining notes are on the crystal's structure and ground state.", "r²SCAN+rVV10 puts Cu's and Ag's filled d levels too high, so such a compound's gap is typically 0.6 to 1.1 eV too narrow, and can close."], "structure": {"cell": {"a": 6.181, "b": 14.718, "c": 6.178}, "sites": [["Rb", "4k", 0.25, 0.25, 0.2468], ["Cu", "2a", 0, 0, 0], ["Cu", "2c", 0.5, 0, 0.5], ["Zr", "2b", 0, 0.5, 0], ["Te", "8l", 0.2399, 0.1024, 0.7398]], "relaxed_in": "r²SCAN+rVV10", "starting_structure": "a calculated one, made by putting other elements into a structure from the Materials Project or the Crystallography Open Database and relaxing it with the learned potential PET-OMat"}, "values": {"r²SCAN_gap_without_the_coupling_eV": 1.45, "r²SCAN_gap_with_the_coupling_eV": 1.43, "valence_top_at": "near k = (0.03, 0, 0.49)", "conduction_bottom_at": "zone-boundary point k = (0, 1, 0)", "valence_spin_splitting_meV": 10, "valence_spin_splitting_coefficient_α_eV_Å": 0.17, "conduction_spin_splitting_meV": 0, "conduction_spin_splitting_coefficient_α_eV_Å": 0.16}, "ground_state": {"method": "r²SCAN+rVV10", "program": "dft", "energy_above_hull_meV_per_atom": 0, "magnetic_order": "none"}, "notes_on_the_results": {"notes": ["Without the coupling, neither edge is a threefold level that lies clear of the other bands, so no split-off energy is given.", "Spins at the valence edge: the band's two branches lie 10 meV apart. The edge lies 0.032 Å⁻¹ from the zone-boundary point k = (0, 0, 0.5), where time reversal makes them meet, and 1.6 meV higher than the band there. Near that point they part by 2αk, with a linear coefficient α of 0.17 eV Å across [0 1 0] and 0.09 along it. The spins point towards the point or away from it, in a radial pattern. Their component along any one axis makes up at most 45% of their squared length, with each direction of k weighted by its splitting squared. Rashba's pattern makes up 0% of the spins' squared length, with the same weights.", "Spins at the conduction edge: the band's two branches lie within 1 meV of each other. Near the zone-boundary point k = (0, 1, 0) they part by 2αk, with a linear coefficient α of 0.16 eV Å along [1 0 0], 0.07 along [0 0 1], and next to nothing at right angles to both. The spins turn the opposite way to k as k goes round the point, in Dresselhaus's pattern. Their component along any one axis makes up at most 84% of their squared length, with each direction of k weighted by its splitting squared. Rashba's pattern makes up 0% of the spins' squared length, with the same weights."]}, "run_times": {"this_property": ["r²SCAN single point, 2 runs (9 atoms): 15 s (36 k-points) and 31 s (144 k-points) on 4 vCPUs (AMD EPYC).", "r²SCAN single point with band energies, 3 runs (9 atoms, 36 k-points): from 11 s (bands at 16 k-points) to 31 s (bands at 64 k-points) on 4 vCPUs (AMD EPYC), summing to 55 s.", "r²SCAN+SOC single point with band energies (9 atoms, 36 k-points, with a search for the band edges over many further k-points): 70 s on 16 vCPUs (Intel Xeon).", "Together these used 25 vCPU-minutes."]}}